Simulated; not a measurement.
{"formula": "Y2SiSe", "space_group": "C2/c", "property": "orbital make-up of the electronic states", "method": {"name": "r²SCAN, with Löwdin's projections of the states", "program": "our DFT code", "known_error": "In our tests on 61 crystals, our DFT code and VASP agreed within 0.05 eV on a centre and 1 point on a share nine times in ten, but another choice of orbitals often changes a share by 10 to 60% of itself, and typically moves a centre by 0.1 eV, or by 0.3 for an early metal's d and 0.7 for a metal's p."}, "notes": ["Our DFT code projects the states on free atoms' orbitals, made orthogonal by Löwdin's method, and our own script averages over energy, so counts and shares are approximate.", "A shell's centre is the mean energy of the middle 80% of its filled states, over all its element's atoms, and its marks are the means around their 10% and 90% points. Its count includes its share of the bonds, so a formally empty shell has one too.", "Energies are from the Fermi level, and states are counted down to −17 eV. A shell may have gaps between its marks, so its centre is a mean and needn't be a level. Weight in a distant band can pull a mark far out, and the centre too.", "Densities of states are of both spins, and are converged to about 5%, except beside narrow peaks and in dips. Those at the Fermi level are averaged over about 0.1 eV, so beside a steep edge they take in its tail.", "The rest of the states lies in shells that aren't named, such as most elements' outer s, or in no orbital, as between the atoms. Most metals' empty p shells aren't projected on, so their neighbours' counts and shares take in part of that weight.", "The d shell of Y is wide enough to take in part of the neighbours' states, so its weight in the filled states and at the Fermi level can be too high.", "These states are calculated without spin–orbit coupling, which would split Se 4p."], "values": {"filled_shells": {"Y 4d": {"electrons_per_atom": 2.0, "centre_eV": -2.55, "lower_mark_eV": null, "upper_mark_eV": -0.6}, "Si 3p": {"electrons_per_atom": 3.3, "centre_eV": -1.31, "lower_mark_eV": -2.7, "upper_mark_eV": -0.5}, "Se 4p": {"electrons_per_atom": 4.7, "centre_eV": -3.96, "lower_mark_eV": -4.8, "upper_mark_eV": -2.8}}, "states_at_the_fermi_level_per_eV_per_atom": 0.14, "mean_states_per_eV_per_atom_in_ranges_from_the_fermi_level": {"−1.5 to 0 eV": 0.67, "−0.3 to 0 eV": 0.2, "0 to 0.3 eV": 0.12, "0 to 1.5 eV": 0.25}, "shares_at_the_fermi_level_percent": {"Y 4d": 51, "Si 3p": 38, "Se 4p": 8, "the rest": 3}, "states_at_the_fermi_level_per_eV_per_atom_of_its_element": {"Y 4d": 0.14, "Si 3p": 0.21, "Se 4p": 0.044}}, "structure": {"cell": {"a": 8.258, "b": 16.439, "c": 7.126, "beta": 124.86}, "sites": [["Y", "8f", 0.2338, 0.0627, 0.2395], ["Y", "8f", 0.2449, 0.1877, 0.7398], ["Si", "4e", 0, 0.1903, 0.25], ["Si", "4e", 0, 0.9347, 0.25], ["Se", "4e", 0, 0.4401, 0.25], ["Se", "4e", 0, 0.6848, 0.25]], "relaxed_in": "r²SCAN", "starting_structure": "a calculated one from the Alexandria database"}, "ground_state": {"method": "r²SCAN", "program": "our DFT code", "energy_above_hull_meV_per_atom": 19, "magnetic_order": "none"}, "notes_on_the_results": {"notes": ["Part of Y 4d lies far down, among the s bands, which pull its lower mark down to −7.6 eV, so that isn't given as a value.", "Within 1.5 eV of the Fermi level the density of states, per eV and atom and averaged over about 0.1 eV, is highest (1.03) at −1.20 eV. It stays above half of that from −2.12 to −0.43 eV, which reaches beyond those 1.5 eV. Within 1.5 eV of the Fermi level it is lowest (0.12) at +0.05 eV.", "The remaining notes are on the crystal's structure and ground state.", "Another structure of this formula, one from Alexandria in space group I4_1/amd, lies 7 meV per atom below the crystal."]}, "run_times": {"this_property": ["Our DFT code, r²SCAN single point with density of states (16 atoms, 6×6×6 k-mesh, 11×11×11 k-mesh for the density of states): 2.6 min on 16 vCPUs (Intel Xeon)."]}}